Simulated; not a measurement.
{"formula": "Cs3TbEr2Se6", "space_group": "C2/m", "property": "relaxed structure and formation energy", "method": {"name": "r²SCAN+rVV10", "program": "our DFT code"}, "notes": ["A learned potential took the relaxation's first steps, and DFT finished it. No distortion of lower symmetry was looked for, except any that an order of spins or orbitals brings, so the crystal may be unstable against one.", "The hull is built from a list of measured and predicted phases of these elements, in the same method. Most of those were relaxed by a learned potential and then loosely by DFT, which in a few left the potential's cell as it was.", "A label such as Cs1 counts that element's sites, in the structure's order.", "The formation energy is relative to bcc Cs, hcp Tb (taken without spin, though weak 5d moments would lower that metal by about 20 meV per atom in r²SCAN with 4f frozen), hcp Er (taken without spin, though weak 5d moments would lower that metal by about 20 meV per atom in r²SCAN with 4f frozen) and trigonal Se.", "Our list of phases has no other structure of this formula, so none was compared.", "Tb and Er are calculated as trivalent, with their 4f electrons held in the core, so those moments and levels are left out. Their PAW files are pslibrary's, regenerated with an added f projector that was set by agreement with VASP.", "Holding 4f in the core leaves false steps in formation energy from one lanthanide to the next. The energy above the hull mostly cancels these steps. A frozen 4f shell overstates the lanthanides' contraction. In our r²SCAN tests against measured cells, insulators' volumes were typically 2% too large with Pr or Nd and 1 to 2% too small with Dy to Tm, against 0.5% too large with Y, La or Lu.", "The gap in r²SCAN+rVV10 is usually too narrow, but the 4f levels that are left out, above all Pr's and Tb's, can really lie inside a wide gap, and make the real one narrower still."], "structure": {"cell": {"a": 7.247, "b": 12.552, "c": 8.652, "beta": 106.22}, "sites": [["Cs", "2a", 0, 0, 0], ["Cs", "4g", 0, 0.3343, 0], ["Tb", "2d", 0, 0.5, 0.5], ["Er", "4h", 0, 0.1667, 0.5], ["Se", "4i", 0.2252, 0, 0.6855], ["Se", "8j", 0.2304, 0.3317, 0.686]], "relaxed_in": "r²SCAN+rVV10", "before_relaxation": {"source": "a calculated one from the Alexandria database", "space_group": "C2/m", "cell": {"a": 7.364, "b": 12.755, "c": 8.722, "beta": 106.35}, "sites": [["Cs", "2a", 0, 0, 0], ["Cs", "4g", 0, 0.3339, 0], ["Tb", "2d", 0, 0.5, 0.5], ["Er", "4h", 0, 0.1667, 0.5], ["Se", "4i", 0.2252, 0, 0.6845], ["Se", "8j", 0.2298, 0.3318, 0.6848]]}}, "values": {"formation_energy_eV_per_atom": -2.037, "energy_above_hull_meV_per_atom": 1, "band_gap_eV": 2.09, "gap_is_direct": false, "least_direct_gap_eV": 2.53, "density_g_per_cm3": 6.0, "volume_Å3_per_atom": 31.49, "magnetic_order_without_4f_moments": "none", "dimensions_of_bonding": 3, "is_polar": false, "nearest_neighbours_Å": {"Er–Se": 2.86, "Tb–Se": 2.89, "Cs–Se": 3.54}, "neighbours": {"Cs1": "6 Se (2 at 3.54 and 4 at 3.56 Å)", "Cs2": "6 Se (2 at 3.55 and 4 at 3.56 Å)", "Tb": "6 Se at 2.89 Å [TbSe₆ octahedron, angles 86 to 94°]", "Er": "6 Se at 2.86 Å [ErSe₆ octahedron, angles 86 to 94°]", "Se1": "2 Er at 2.86 Å, 1 Tb at 2.89 Å and 3 Cs (1 at 3.54 and 2 at 3.56 Å)", "Se2": "2 Er at 2.86 Å, 1 Tb at 2.89 Å and 3 Cs (1 at 3.55 and 2 at 3.56 Å)"}, "lowest_mixture_of_other_formulas": [{"formula": "CsErSe2", "space_group": "R-3m", "share_of_atoms": 0.667, "formation_energy_eV_per_atom": -2.033, "structure_is_by_analogy": true}, {"formula": "CsTbSe2", "space_group": "P6_3/mmc", "share_of_atoms": 0.333, "formation_energy_eV_per_atom": -2.048, "structure_is_by_analogy": true}], "energy_above_that_mixture_meV_per_atom": 1}, "notes_on_the_results": {"notes": ["Through its 6 Se, Tb shares edges with 6 Er. Through its 6 Se, Er shares edges with 3 Tb and 3 Er. That count leaves out Cs.", "No moments survive from a start with parallel spins.", "The band gap is indirect, from Γ to the zone-boundary point k = (0.5, 0.5, −0.5). The least direct gap lies at a point near k = (0.51, 0.3, −0.45). Here k is in the reciprocal axes of the conventional cell."], "on_the_method": {"known_error": "On compounds with a large volume per atom in our tests, it missed measured formation enthalpies by 0.06 eV per atom and volumes by 1.7% on average. Its competing phases and elements may have used any of our builds. Put on one zero, their energies agreed within 0.13 meV per atom in nine of ten, but about one magnetic run in fifty ended in another state."}}, "run_times": {"relaxation_and_ground_state": ["The learned potential PET-OMat, first guess at the structure, which DFT may not use (12 atoms): 10 s on 4 vCPUs (AMD EPYC).", "Our DFT code, r²SCAN+rVV10 single point (12 atoms, 30 k-points, spin-polarised): 26 s on 4 vCPUs (Intel Xeon).", "Our DFT code, r²SCAN+rVV10 single point (12 atoms, 100 k-points): 16 s on 16 vCPUs (Intel Xeon).", "Our DFT code, r²SCAN+rVV10 relaxation (12 atoms, 30 k-points, 5 steps): 13 s on 16 vCPUs (Intel Xeon).", "Our DFT code, r²SCAN+rVV10 single point with band energies, 3 runs (12 atoms, 24 k-points): from 14 s (bands at 77 k-points) to 24 s (bands at 61 k-points) on 16 vCPUs (Intel Xeon), summing to 54 s.", "Together these used 25 vCPU-minutes."]}}